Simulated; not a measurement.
{"formula": "NaCa2LaO4", "space_group": "P2/m", "property": "electric field gradients and quadrupole couplings", "method": {"name": "r²SCAN", "program": "dft", "known_error": "In our tests on 74 crystals, 83 quadrupole couplings of various elements lay typically 10% from the measured ones, and within 25% four times in five, though small ones can be far off."}, "notes": ["The gradients are for atoms at rest. Vzz is the tensor's principal value of largest size. A coupling is the size of eQVzz/h, for the isotope's tabulated quadrupole moment Q (Stone, IAEA, INDC(NDS)-0833, 2021). A site's number counts its element's sites in the structure's order.", "The remaining notes are on the crystal's structure and ground state.", "The gap in r²SCAN is typically 20 to 30% too narrow, by our tests."], "structure": {"cell": {"a": 5.864, "b": 3.517, "c": 5.993, "beta": 107.93}, "sites": [["Na", "1a", 0, 0, 0], ["Ca", "1f", 0, 0.5, 0.5], ["Ca", "1g", 0.5, 0, 0.5], ["La", "1e", 0.5, 0.5, 0], ["O", "2m", 0.2536, 0, 0.7449], ["O", "2n", 0.2695, 0.5, 0.2673]], "relaxed_in": "r²SCAN", "starting_structure": "a calculated one from the Alexandria database"}, "values": {"sites": {"Na": {"Vzz_1e21_V_per_m2": -0.49, "asymmetry": 0.12, "Vzz_axis": "at 27° to its shortest bond (to O)", "isotope": "23Na", "quadrupole_coupling_size_MHz": 1.23, "highest_NQR_line_MHz": 0.616}, "Ca1": {"Vzz_1e21_V_per_m2": -2.22, "asymmetry": 0.37, "isotope": "43Ca", "quadrupole_coupling_size_MHz": 2.19, "highest_NQR_line_MHz": 0.463}, "Ca2": {"Vzz_1e21_V_per_m2": -0.94, "asymmetry": 0.75, "isotope": "43Ca", "quadrupole_coupling_size_MHz": 0.93, "highest_NQR_line_MHz": 0.188}, "La": {"Vzz_1e21_V_per_m2": -12.9, "asymmetry": 0.0, "isotope": "139La", "quadrupole_coupling_size_MHz": 64.3, "highest_NQR_line_MHz": 13.8}, "O1": {"Vzz_1e21_V_per_m2": 0.36, "asymmetry": 0.62, "isotope": "17O", "quadrupole_coupling_size_MHz": 0.223, "highest_NQR_line_MHz": 0.063}, "O2": {"Vzz_1e21_V_per_m2": -1.55, "asymmetry": 0.11, "isotope": "17O", "quadrupole_coupling_size_MHz": 0.958, "highest_NQR_line_MHz": 0.287}}}, "ground_state": {"method": "r²SCAN", "program": "dft", "energy_above_hull_meV_per_atom": 51, "magnetic_order": "none"}, "run_times": {"this_property": ["r²SCAN single point with electric field gradients (8 atoms, 336 k-points): 16 s on 4 vCPUs (Intel Xeon)."]}}